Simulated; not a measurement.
{"formula": "YPd15Bi4", "space_group": "P4/mmm", "property": "plasma frequency and Fermi velocity", "method": {"name": "r²SCAN", "program": "The DFT code and BoltzTraP2 26.3.1", "known_error": "In our tests on 28 metals, its plasma frequencies missed the measured ones by 13% in the median and were mostly too high, most of all in the magnets Fe and FeSn, at 1.7 and 2.6 times the measured."}, "notes": ["BoltzTraP2 interpolated the bands from 7567 irreducible k-points. The sums over the Fermi surface are at 300 K, without spin–orbit coupling. The plasma frequency is Drude's, unscreened. All electrons are taken to have one mean free path λ, which isn't calculated. Correlations that make electrons heavier are left out."], "values": {"plasma_frequency_eV": 3.1, "rms_fermi_velocity_1e5_m_per_s": 3.18, "resistivity_times_mean_free_path_1e-16_ohm_m2": 19.0, "lowest_plasma_frequency_eV": 1.96, "highest_plasma_frequency_eV": 3.53, "resistivity_times_mean_free_path_along_best_axis_1e-16_ohm_m2": 14.9, "resistivity_times_mean_free_path_along_worst_axis_1e-16_ohm_m2": 42.9}, "structure": {"cell": {"a": 4.111, "c": 20.377}, "sites": [["Y", "1a", 0, 0, 0], ["Pd", "1c", 0.5, 0.5, 0], ["Pd", "2e", 0, 0.5, 0.5], ["Pd", "2h", 0.5, 0.5, 0.2021], ["Pd", "2h", 0.5, 0.5, 0.4], ["Pd", "4i", 0, 0.5, 0.1002], ["Pd", "4i", 0, 0.5, 0.2999], ["Bi", "2g", 0, 0, 0.1986], ["Bi", "2g", 0, 0, 0.3996]], "relaxed_in": "r²SCAN", "starting_structure": "a calculated one from the Alexandria database"}, "ground_state": {"method": "r²SCAN", "program": "dft", "energy_above_hull_meV_per_atom": 19, "magnetic_order": "none"}, "notes_on_the_results": {"notes": ["The plasma frequency is 3.53 eV in the ab plane and 1.96 along c, with a root mean square of 3.10. On their own k-mesh, these sums have 0.63 states per eV and atom at the Fermi level.", "The resistivity times λ is 14.9 × 10⁻¹⁶ Ω m² in the ab plane and 42.9 along c, with a harmonic mean of 19.0."]}, "run_times": {"this_property": ["r²SCAN single point with band energies, 34 runs (20 atoms, 128 k-points): from 17 s (bands at 40 k-points) to 2.3 min (bands at 504 k-points) on 16 vCPUs, summing to 46 min.", "BoltzTraP2, band interpolation and Boltzmann transport, 6 runs (20 atoms, 11 bands): from 4 s (40 irreducible k-points) to 60 s (2,760 irreducible k-points) on 4 vCPUs (AMD EPYC), summing to 91 s.", "BoltzTraP2, band interpolation and Boltzmann transport (20 atoms, 11 bands, 7,567 irreducible k-points): 5.0 min on 32 vCPUs (AMD EPYC).", "Together these used 15 vCPU-hours."]}}